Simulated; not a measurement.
{"formula": "SrGaAsO", "space_group": "P6_3mc", "property": "orbital make-up of the electronic states", "method": {"name": "r²SCAN, with Löwdin's projections of the states", "program": "our DFT code", "known_error": "In our tests on 61 crystals, our DFT code and VASP agreed within 0.05 eV on a centre and 1 point on a share nine times in ten, but another choice of orbitals often changes a share by 10 to 60% of itself, and typically moves a centre by 0.1 eV, or by 0.3 for an early metal's d and 0.7 for a metal's p."}, "notes": ["Our DFT code projects the states on free atoms' orbitals, made orthogonal by Löwdin's method, and our own script averages over energy, so counts and shares are approximate.", "A shell's centre is the mean energy of the middle 80% of its filled states, over all its element's atoms, and its marks are the means around their 10% and 90% points. Its count includes its share of the bonds, so a formally empty shell has one too.", "Energies are from the valence-band top, and states are counted down to −12 eV, or −17 for Ga 4s and As 4s. A shell may have gaps between its marks, so its centre is a mean and needn't be a level. Weight in a distant band can pull a mark far out, and the centre too.", "The shares of the highest filled and the lowest empty state are means over any states that are degenerate with them. Those within 0.3 eV can differ, since a flatter band nearby can outweigh that state.", "The rest of the states lies in shells that aren't named, such as most elements' outer s, or in no orbital, as between the atoms. Most metals' empty p shells aren't projected on, so their neighbours' counts and shares take in part of that weight.", "The empty d shell of Sr is projected on for the shares, and not for the counts.", "The d shell of Sr is wide enough to take in part of the neighbours' states, so its weight in the filled states can be too high.", "The remaining notes are on the crystal's structure and ground state.", "The gap in r²SCAN is typically 20 to 30% too narrow, by our tests."], "caution": "Some of these results are doubtful; see the notes after them.", "values": {"filled_shells": {"Ga 4s": {"electrons_per_atom": 0.9, "centre_eV": -6.6, "lower_mark_eV": -11.1, "upper_mark_eV": -3.6}, "Ga 4p": {"electrons_per_atom": 1.6, "centre_eV": -4.38, "lower_mark_eV": -10.6, "upper_mark_eV": -1.1}, "As 4s": {"electrons_per_atom": 1.5, "centre_eV": -10.24, "lower_mark_eV": -11.5, "upper_mark_eV": -5.7}, "As 4p": {"electrons_per_atom": 4.0, "centre_eV": -2.04, "lower_mark_eV": -5.2, "upper_mark_eV": -0.9}, "O 2p": {"electrons_per_atom": 5.2, "centre_eV": -3.11, "lower_mark_eV": -4.8, "upper_mark_eV": -1.5}}, "shares_within_0.3_eV_of_the_valence_band_top_percent": {"As 4p": 77, "Ga 4p": 15, "O 2p": 4, "Sr 4d": 2, "the rest": 2}, "shares_within_0.3_eV_of_the_conduction_band_bottom_percent": {"Ga 4s": 34, "As 4s": 27, "Ga 4p": 15, "As 4p": 10, "Sr 4d": 4, "O 2p": 1, "the rest": 8}, "shares_of_the_highest_filled_state_percent": {"As 4p": 79, "Ga 4p": 12, "O 2p": 6, "Sr 4d": 1, "the rest": 2}, "shares_of_the_lowest_empty_state_percent": {"Ga 4s": 33, "As 4s": 33, "Ga 4p": 9, "As 4p": 7, "Sr 4d": 1, "the rest": 17}}, "structure": {"cell": {"a": 4.024, "c": 11.828}, "sites": [["Sr", "2b", "1/3", "2/3", 0], ["Ga", "2a", 0, 0, 0.2206], ["As", "2b", "1/3", "2/3", 0.2951], ["O", "2a", 0, 0, 0.0636]], "relaxed_in": "r²SCAN", "starting_structure": "a calculated one from the Alexandria database"}, "ground_state": {"method": "r²SCAN", "program": "our DFT code", "energy_above_hull_meV_per_atom": 0, "magnetic_order": "none"}, "notes_on_the_results": {"notes": ["What a shell has below the lowest energy that is counted, as in the 2s bands of N, O and F, is left out, so its count can be short. That limit may run through a band here, so the marks and centres of Ga 4p may depend on it."]}, "run_times": {"this_property": ["Our DFT code, r²SCAN single point with density of states, 2 runs (8 atoms, 147 k-points, 1,280-point k-mesh for the density of states): 10 to 12 s each on 16 vCPUs (AMD EPYC).", "Of these, the runs added for the analysis of the shells (methods run: r²SCAN) used 2.7 vCPU-minutes.", "Of these, the runs added for the analysis of the band edges (methods run: r²SCAN) used 3.2 vCPU-minutes.", "A calculation may also rest on runs that weren't added for it."]}}